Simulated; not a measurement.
{"formula": "PbB2Cl8", "space_group": "C2/c", "property": "relaxed structure and formation energy", "method": {"name": "r²SCAN+rVV10", "program": "dft", "known_error": "On crystals of molecules or chains in our tests, it missed measured formation enthalpies by 0.07 eV per atom and volumes by 3% on average. Its competing phases and elements may have used any of our builds. Put on one zero, their energies agreed within 0.13 meV per atom in nine of ten, but about one magnetic run in fifty ended in another state."}, "notes": ["The values with spin–orbit coupling rest on a further run, with no atom moved. All the others leave it out. In our tests on four compounds of Pb, formation energies lay 0.12 eV per atom below measured enthalpies on average without the coupling, and 0.03 below with it.", "The hull is built from a list of measured and predicted phases of these elements, in the same method. Most of those were relaxed by a learned potential and then loosely by DFT, which in a few left the potential's cell as it was.", "Without spin–orbit coupling, which lowers free atoms of Tl, Pb, Bi and Po, the cohesive energy is too high.", "A label such as Cl1 counts that element's sites, in the structure's order.", "The formation energy is relative to fcc Pb, α-rhombohedral B and Cl₂ molecules.", "Our list of phases has no other structure of this formula, so none was compared.", "Without spin–orbit coupling, the gap in r²SCAN+rVV10 of a halide of Tl or Pb is typically about 10% too narrow.", "With spin–orbit coupling a gap in r²SCAN+rVV10 is usually too narrow, so it needn't be nearer the real one than the gap without."], "values": {"formation_energy_eV_per_atom": -1.214, "energy_above_hull_meV_per_atom": 38, "cohesive_energy_eV_per_atom": 3.6, "band_gap_eV": 4.55, "gap_is_direct": false, "least_direct_gap_eV": 4.57, "density_g_per_cm3": 3.19, "volume_Å3_per_atom": 24.26, "magnetic_order": "none", "formation_energy_with_spin_orbit_eV_per_atom": -1.184, "band_gap_with_spin_orbit_eV": 3.57, "least_direct_gap_with_spin_orbit_eV": 3.59, "dimensions_of_bonding": 1, "is_polar": false, "nearest_neighbours_Å": {"B–Cl": 1.79, "Pb–Cl": 2.93}, "neighbours": {"Pb": "8 Cl (4 at 2.93, 2 at 3.02 and 2 at 3.15 Å)", "B": "4 Cl at 1.79 to 1.92 Å", "Cl1": "1 B at 1.92 Å and 2 Pb at 3.02 and 3.15 Å", "Cl2": "1 B at 1.79 Å", "Cl3": "1 B at 1.88 Å and 1 Pb at 2.93 Å (B–Cl–Pb 97°)", "Cl4": "1 B at 1.87 Å and 1 Pb at 2.93 Å (B–Cl–Pb 96°)"}, "lowest_mixture_of_other_formulas": [{"formula": "BCl3", "space_group": "P6_3/m", "share_of_atoms": 0.727, "formation_energy_eV_per_atom": -1.172, "structure_is_from": "the Materials Project"}, {"formula": "PbCl2", "space_group": "Pnma", "share_of_atoms": 0.273, "formation_energy_eV_per_atom": -1.464, "structure_is_from": "the Materials Project"}], "energy_above_that_mixture_meV_per_atom": 38}, "structure": {"cell": {"a": 15.483, "b": 8.938, "c": 9.802, "beta": 128.1}, "sites": [["Pb", "4e", 0, 0.0385, 0.25], ["B", "8f", 0.1019, 0.2626, 0.0634], ["Cl", "8f", 0.0475, 0.1933, 0.5794], ["Cl", "8f", 0.1113, 0.4417, -0.0074], ["Cl", "8f", 0.1486, 0.2697, 0.2913], ["Cl", "8f", 0.1864, 0.1181, 0.056]], "relaxed_in": "r²SCAN+rVV10", "before_relaxation": {"source": "a calculated one from the Alexandria database", "space_group": "C2/c", "cell": {"a": 17.54, "b": 9.544, "c": 9.682, "beta": 121.89}, "sites": [["Pb", "4e", 0, 0.0329, 0.25], ["B", "8f", 0.101, 0.2447, 0.0688], ["Cl", "8f", 0.0249, 0.1934, 0.5514], ["Cl", "8f", 0.1158, 0.417, 0.0145], ["Cl", "8f", 0.1397, 0.2319, 0.2906], ["Cl", "8f", 0.1621, 0.1088, 0.0232]]}}, "notes_on_the_results": {"notes": ["DFT reaches this structure both by itself and after a learned potential has taken the relaxation's first steps. No distortion of lower symmetry was looked for, except any that an order of spins or orbitals brings, so the crystal may be unstable against one.", "Through its 8 Cl, Pb shares edges with 2 Pb and 4 B. Through its 4 Cl, B shares edges with 2 Pb.", "The strongest bonds, judged by their lengths, form chains, and the shortest contact between those is Cl–Cl at 3.30 Å.", "No moments survive from a start with parallel spins.", "The band gap is indirect, from a point near k = (0.89, 0, −0.68) to a point near k = (0.08, 0.39, 0). The least direct gap lies at the zone-boundary point k = (0.5, 0.5, 0). Here k is in the reciprocal axes of the conventional cell."]}, "run_times": {"relaxation_and_ground_state": ["The learned potential PET-MAD, first guess at the structure, which DFT may not use (22 atoms): 10 s on 4 vCPUs (AMD EPYC).", "r²SCAN+rVV10 single point, 2 runs (22 atoms, 16 k-points, spin-polarised): 10 to 17 s each on 16 vCPUs (Intel Xeon).", "r²SCAN+rVV10 single point (22 atoms, 16 k-points): 9 s on 4 vCPUs (Intel Xeon).", "r²SCAN+rVV10 relaxation, 5 runs (22 atoms): from 7 s (16 k-points, 2 steps) to 23 s (16 k-points, 9 steps) on 16 vCPUs (Intel Xeon), summing to 68 s.", "r²SCAN+rVV10 single point with band energies, 3 runs (22 atoms, 24 k-points): from 9 s (bands at 10 k-points) to 16 s (bands at 67 k-points) on 16 vCPUs, summing to 40 s.", "r²SCAN+rVV10+SOC single point with band energies, 2 runs (22 atoms, 16 k-points): 28 s (bands at 10 k-points) and 61 s (with a search for the band edges over many further k-points) on 16 vCPUs (Intel Xeon).", "Together these used 61 vCPU-minutes."]}}